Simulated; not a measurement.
{"material": "amorphous SiO₂/largely crystalline HfO₂ with an oxide layer of 75% Sr and 25% Ge", "family": "dipole layers between amorphous silica and largely crystalline hafnia", "design": {"dopant": "Ge", "codopant": "Sr", "share": 75}, "added_cations_1e14_per_cm2": {"Ge": 1.81, "Sr": 5.44}, "method": "Learned potentials made this structure. NEP89 quenched the two films, and PET-MAD relaxed them, and then, with every mass set to 25 u, melted the middle of the stack at 5000 K, held it at 3200 K for 4.5 ps, cooled it to 1400 K in 9 ps and then to 100 K, and relaxed it. r²SCAN at 500 eV (PAW, Γ point, dipole correction) then relaxed it for up to 12 steps, towards 0.12 eV/Å. Atoms tagged 0 stayed where the potentials put them, and those tagged 2 moved as one body. The undoped stacks' and crystalline oxides' values were calculated beforehand in the DFT code, with the same PAW files. A threshold shift is the vacuum step of a blank, which is the same stack with a layer of HfO₂, less this stack's.", "check_against_measurements": "This method missed its check: for six elements, differences between mean shifts were 0.32 V off, where 0.25 was allowed and predicting no change gives 0.44. That supports a large change's direction, and not its size. The other quantities are unchecked. No measured shift was compared for Ge. Measured with Sr alone, in other stacks: the most negative of five caps of unknown dose (Kirsch et al., Applied Physics Letters, 2008), whose shifts were 0.25 to 0.6 V in size (Sivasubramani et al., VLSI Symposium 2007).", "limits": "There is no silicon channel, gate metal or fixed charge, and the layer was put at the interface by hand. The potentials have no explicit long-range electrostatics. PET-MAD's energies favour large dipoles more than r²SCAN's do, so it probably exaggerates differences between layers. The slab's free faces can set its gap. The melt's height is fixed by an assumed volume for each oxide, which the added thickness mostly repeats.", "note": "This is one small glass. Its step scatters from glass to glass by 0.6 to 1.2 V, depending on the layer, so only the mean of many is a prediction. A state's shares are as the DFT code divides it among the atoms, and another division would give other shares.", "zero_of_the_shifts": "The blank only adds HfO₂ to HfO₂, which should shift nothing, yet its vacuum step lies 0.26 ± 0.05 V from that of the stack with no layer, for an unknown cause. So the zero of these shifts is unsure by about that much, and those from the blank were mostly more negative than the measured ones.", "threshold_shift_of_all_cells_V": {"mean": -0.923, "standard_error": 0.083, "cells": 128, "mean_from_the_stack_with_no_layer": -0.659}, "r2SCAN": {"vacuum_step_hafnia_less_silica_eV": -0.798, "slab_gap_eV": 3.99, "highest_filled_state_shares": {"O": 0.94, "Si": 0.0, "Hf": 0.03, "Sr": 0.02, "Ge": 0.0}, "lowest_empty_state_shares": {"O": 0.47, "Si": 0.01, "Hf": 0.48, "Sr": 0.03, "Ge": 0.01}, "threshold_shift_V": -0.218, "largest_force_left_eV_per_angstrom": 0.08, "dopants": {"Ge": {"effective_coordination_number": 3.97, "oxygen_bond_angstrom": 1.756, "share_of_its_oxygens_on_Si": 0.12, "share_of_its_oxygens_on_Hf": 0.88}, "Sr": {"effective_coordination_number": 5.68, "oxygen_bond_angstrom": 2.538, "share_of_its_oxygens_on_Si": 0.47, "share_of_its_oxygens_on_Hf": 0.63}}, "Si_O_Si_bridges": 43, "oxygens_on_one_Si": 10, "O_O_bonds": 0}, "structure_from_the_learned_potentials": {"cell_angstrom": [10.5, 10.5, 29.0], "elements": "O Si O O O Si Si Si Si O O Si O O O O Si O O O O O O Si O Si O O O O O Si O O O O Si O O Si O O Si O Si Si O O O Si Si Si Si O Si Si O Si O O O Si Si O O O O O O O O O O Hf O O O Hf Hf Hf O O O Hf O O O O Hf Hf Hf Hf O Hf Hf O O O O O Hf Hf O O O Hf Hf Hf O O O O O O O Hf O O O O O O O Hf O O Hf Hf Hf O O Hf O O O O Hf O O O O O O Hf Sr Sr O Sr O O Sr O O Ge O O O Ge O Sr Sr O", "tags": "100111011111110000011000110101110111101010111000010100011101000001110001222211122121211111112122112221212221222211121112211212122111221122112212111111111111111111", "positions_angstrom": [[3.327, 8.579, 11.344], [4.524, 10.298, 5.794], [1.972, 4.996, 6.34], [3.157, 0.126, 9.477], [1.343, 4.624, 10.36], [4.39, 1.605, 13.363], [3.104, 3.962, 6.91], [9.21, 6.379, 12.011], [4.923, 8.308, 11.013], [0.896, 8.431, 10.397], [6.135, 7.485, 14.78], [1.833, 9.128, 11.527], [4.124, 0.994, 11.846], [6.753, 4.815, 10.735], [4.598, 0.019, 7.432], [3.506, 0.895, 5.13], [0.924, 6.164, 6.805], [7.426, 4.479, 6.187], [9.435, 8.549, 8.504], [7.743, 6.493, 12.7], [5.882, 8.545, 12.205], [1.912, 10.171, 6.735], [0.801, 6.593, 8.374], [9.848, 1.529, 6.138], [1.669, 0.286, 11.451], [6.512, 6.301, 13.751], [3.828, 8.836, 5.569], [7.607, 2.535, 9.991], [4.62, 3.964, 6.243], [5.118, 3.014, 13.174], [3.97, 4.54, 10.951], [10.42, 7.579, 9.398], [3.237, 8.404, 8.088], [5.475, 0.586, 14.129], [1.427, 8.954, 13.102], [1.207, 3.412, 12.713], [2.951, 1.059, 10.744], [7.57, 10.186, 7.387], [5.297, 5.724, 12.797], [2.565, 8.672, 6.614], [10.0, 7.356, 13.031], [9.697, 3.078, 6.544], [0.309, 8.296, 14.094], [5.02, 6.8, 10.392], [5.303, 5.445, 11.176], [2.15, 1.126, 6.013], [9.974, 0.565, 7.451], [9.91, 5.659, 6.421], [6.497, 2.114, 6.774], [2.825, 4.097, 9.885], [7.138, 0.727, 6.203], [8.768, 1.601, 10.694], [8.919, 4.444, 6.892], [8.658, 4.427, 8.511], [4.135, 9.626, 8.716], [7.331, 4.018, 9.42], [5.315, 9.193, 9.685], [0.36, 3.826, 11.438], [6.092, 4.233, 8.389], [8.417, 1.178, 12.197], [2.488, 2.455, 6.909], [8.942, 10.105, 8.269], [6.124, 3.7, 6.846], [1.508, 7.546, 6.131], [8.492, 1.073, 5.358], [9.64, 4.812, 12.019], [8.867, 0.268, 9.754], [9.399, 6.842, 10.463], [3.309, 4.565, 8.375], [6.03, 0.002, 5.258], [0.724, 1.404, 5.281], [2.683, 2.5, 10.099], [3.625, 2.679, 22.052], [5.375, 3.796, 22.333], [0.128, 5.206, 21.851], [5.369, 5.167, 23.802], [0.915, 7.349, 15.238], [7.243, 0.086, 19.741], [0.19, 5.332, 19.604], [7.128, 1.213, 23.442], [7.126, 10.456, 21.861], [0.839, 1.26, 16.362], [1.874, 10.417, 23.814], [9.135, 2.489, 19.017], [7.123, 7.93, 22.043], [7.09, 8.927, 18.413], [1.756, 9.382, 20.142], [10.367, 6.475, 17.778], [1.796, 6.193, 16.632], [5.536, 2.792, 17.935], [1.523, 2.713, 17.432], [5.445, 6.385, 16.428], [3.614, 5.207, 21.851], [9.315, 0.421, 16.258], [8.879, 3.795, 22.336], [8.872, 5.169, 23.803], [6.316, 2.543, 16.059], [5.445, 3.988, 20.172], [8.881, 10.417, 23.812], [5.376, 10.418, 23.816], [5.373, 9.048, 22.343], [3.655, 4.84, 19.575], [3.622, 10.455, 21.859], [7.353, 6.408, 17.73], [0.128, 2.68, 22.054], [3.619, 6.458, 23.437], [1.876, 3.797, 22.339], [0.084, 10.254, 19.721], [0.127, 10.457, 21.855], [0.122, 7.931, 22.046], [5.379, 2.36, 23.862], [1.868, 7.61, 23.866], [8.971, 4.071, 20.268], [7.479, 3.658, 18.299], [5.929, 1.492, 19.437], [3.627, 1.21, 23.442], [3.06, 1.812, 14.221], [5.506, 6.568, 19.858], [9.104, 2.113, 15.269], [1.878, 2.359, 23.87], [5.373, 7.607, 23.864], [4.692, 7.875, 17.538], [4.808, 0.813, 17.167], [7.12, 6.46, 23.432], [3.386, 2.934, 18.387], [7.118, 5.206, 21.847], [7.123, 5.236, 19.627], [8.874, 9.048, 22.339], [0.128, 1.208, 23.443], [10.005, 9.421, 17.842], [2.271, 6.011, 18.61], [8.863, 7.803, 18.413], [7.13, 2.681, 22.049], [8.869, 7.61, 23.863], [8.874, 1.166, 20.409], [1.828, 4.142, 20.233], [1.871, 9.048, 22.34], [3.621, 7.93, 22.052], [3.595, 6.108, 15.717], [6.85, 5.148, 14.882], [1.872, 5.168, 23.813], [8.877, 2.36, 23.869], [8.921, 9.082, 20.175], [0.122, 6.462, 23.436], [7.481, 9.585, 13.363], [7.402, 2.963, 13.589], [8.894, 6.454, 19.891], [0.793, 1.286, 13.76], [7.389, 10.31, 15.737], [10.116, 2.556, 10.716], [3.584, 0.481, 19.506], [0.627, 1.567, 18.989], [9.91, 9.538, 14.672], [5.944, 0.806, 15.848], [5.36, 9.358, 20.161], [1.503, 4.318, 16.122], [5.023, 4.84, 17.772], [5.615, 8.076, 18.983], [10.438, 3.865, 18.152], [3.19, 4.32, 13.842], [8.756, 4.584, 16.325], [8.286, 1.008, 17.951]]}, "structure_after_r2SCAN": {"cell_angstrom": [10.5, 10.5, 29.0], "elements": "O Si O O O Si Si Si Si O O Si O O O O Si O O O O O O Si O Si O O O O O Si O O O O Si O O Si O O Si O Si Si O O O Si Si Si Si O Si Si O Si O O O Si Si O O O O O O O O O O Hf O O O Hf Hf Hf O O O Hf O O O O Hf Hf Hf Hf O Hf Hf O O O O O Hf Hf O O O Hf Hf Hf O O O O O O O Hf O O O O O O O Hf O O Hf Hf Hf O O Hf O O O O Hf O O O O O O Hf Sr Sr O Sr O O Sr O O Ge O O O Ge O Sr Sr O", "tags": "100111011111110000011000110101110111101010111000010100011101000001110001222211122121211111112122112221212221222211121112211212122111221122112212111111111111111111", "positions_angstrom": [[3.39, 8.529, 11.194], [4.524, 10.298, 5.794], [1.972, 4.996, 6.34], [3.142, 0.147, 9.418], [1.378, 4.616, 10.338], [4.591, 1.556, 13.228], [3.104, 3.962, 6.91], [9.371, 6.298, 11.962], [5.01, 8.318, 10.952], [0.934, 8.506, 10.32], [6.402, 7.419, 14.715], [1.928, 9.124, 11.435], [4.27, 0.932, 11.731], [6.826, 4.798, 10.716], [4.598, 0.019, 7.432], [3.506, 0.895, 5.13], [0.924, 6.164, 6.805], [7.426, 4.479, 6.187], [9.435, 8.549, 8.504], [7.912, 6.63, 12.574], [5.901, 8.582, 12.184], [1.912, 10.171, 6.735], [0.801, 6.593, 8.374], [9.848, 1.529, 6.138], [1.778, 0.285, 11.438], [6.743, 6.268, 13.654], [3.828, 8.836, 5.569], [7.652, 2.508, 9.97], [4.62, 3.964, 6.243], [5.299, 2.97, 13.003], [4.005, 4.634, 10.952], [10.461, 7.609, 9.369], [3.237, 8.404, 8.088], [5.695, 0.536, 13.954], [1.575, 8.868, 12.995], [1.27, 3.366, 12.653], [3.04, 1.064, 10.708], [7.57, 10.186, 7.387], [5.473, 5.725, 12.757], [2.565, 8.672, 6.614], [10.322, 7.042, 13.035], [9.697, 3.078, 6.544], [0.561, 8.12, 14.024], [5.179, 6.816, 10.338], [5.399, 5.464, 11.144], [2.15, 1.126, 6.013], [9.974, 0.565, 7.451], [9.91, 5.659, 6.421], [6.497, 2.114, 6.774], [2.876, 4.126, 9.893], [7.138, 0.727, 6.203], [8.837, 1.588, 10.652], [8.919, 4.444, 6.892], [8.658, 4.427, 8.511], [4.135, 9.626, 8.716], [7.35, 3.99, 9.404], [5.363, 9.231, 9.638], [0.414, 3.759, 11.379], [6.092, 4.233, 8.389], [8.564, 1.147, 12.16], [2.488, 2.455, 6.909], [8.942, 10.105, 8.269], [6.124, 3.7, 6.846], [1.508, 7.546, 6.131], [8.492, 1.073, 5.358], [9.647, 4.701, 11.921], [8.88, 0.234, 9.753], [9.522, 6.831, 10.45], [3.309, 4.565, 8.375], [6.03, 0.002, 5.258], [0.724, 1.404, 5.281], [2.798, 2.531, 10.128], [4.034, 2.444, 21.847], [5.784, 3.56, 22.128], [0.537, 4.97, 21.646], [5.778, 4.931, 23.597], [1.296, 7.259, 15.155], [7.625, -0.123, 19.545], [0.591, 5.11, 19.425], [7.537, 0.977, 23.238], [7.535, 10.221, 21.656], [1.129, 1.089, 16.196], [2.283, 10.181, 23.61], [9.528, 2.276, 18.818], [7.532, 7.694, 21.838], [7.476, 8.71, 18.22], [2.142, 9.159, 19.927], [10.766, 6.279, 17.616], [2.164, 6.045, 16.507], [5.906, 2.596, 17.803], [1.895, 2.518, 17.236], [5.784, 6.204, 16.305], [4.022, 4.971, 21.646], [9.572, 0.234, 16.106], [9.288, 3.559, 22.131], [9.281, 4.934, 23.598], [6.577, 2.391, 15.885], [5.839, 3.765, 19.962], [9.29, 10.182, 23.608], [5.785, 10.182, 23.611], [5.782, 8.812, 22.138], [4.037, 4.625, 19.396], [4.031, 10.22, 21.654], [7.745, 6.2, 17.548], [0.537, 2.444, 21.849], [4.028, 6.222, 23.232], [2.285, 3.562, 22.134], [0.477, 10.05, 19.518], [0.536, 10.222, 21.65], [0.53, 7.696, 21.842], [5.788, 2.124, 23.657], [2.277, 7.375, 23.661], [9.378, 3.839, 20.068], [7.871, 3.45, 18.103], [6.293, 1.265, 19.277], [4.036, 0.975, 23.238], [3.272, 1.768, 14.103], [5.928, 6.362, 19.696], [9.404, 1.976, 15.173], [2.287, 2.124, 23.665], [5.782, 7.372, 23.66], [5.031, 7.681, 17.413], [5.116, 0.614, 17.015], [7.529, 6.225, 23.227], [3.764, 2.746, 18.188], [7.527, 4.97, 21.642], [7.526, 5.023, 19.437], [9.282, 8.812, 22.134], [0.536, 0.973, 23.238], [10.344, 9.25, 17.639], [2.657, 5.828, 18.472], [9.249, 7.592, 18.236], [7.538, 2.445, 21.844], [9.278, 7.374, 23.658], [9.282, 0.941, 20.202], [2.216, 3.907, 20.034], [2.28, 8.812, 22.135], [4.03, 7.695, 21.847], [3.951, 5.916, 15.582], [7.183, 5.077, 14.7], [2.281, 4.932, 23.608], [9.286, 2.125, 23.664], [9.328, 8.856, 19.974], [0.53, 6.226, 23.231], [7.702, 9.472, 13.176], [7.558, 2.843, 13.571], [9.289, 6.231, 19.706], [0.984, 1.226, 13.69], [7.65, 10.196, 15.514], [10.206, 2.506, 10.601], [3.956, 0.25, 19.306], [1.032, 1.361, 18.801], [10.089, 9.314, 14.564], [6.196, 0.656, 15.667], [5.76, 9.152, 19.981], [1.843, 4.178, 15.966], [5.407, 4.648, 17.617], [6.009, 7.868, 18.818], [10.824, 3.657, 17.962], [3.354, 4.261, 13.711], [9.178, 4.428, 16.146], [8.586, 0.807, 17.787]]}, "run_times": ["melt and quench of 2 cells with the learned potential PET-MAD, 64 runs (162 atoms): 2,434 to 6,188 s each on 4 vCPUs (AMD EPYC, Intel Xeon).", "r²SCAN relaxation, 128 runs (162 atoms): 106 to 1,242 s each on 16 vCPUs (AMD EPYC, Intel Xeon).", "HSE06 single point, 4 runs (162 atoms): 413 to 866 s each on 16 vCPUs (AMD EPYC, Intel Xeon)."]}